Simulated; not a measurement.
{"formula": "Sr3CaRe2N6", "space_group": "P-3m1", "property": "Bader charges", "method": {"name": "r²SCAN, with Bader's analysis of the density", "program": "our DFT code", "known_error": "In our tests on over 100 crystals, our DFT code's and VASP's mean charges of an element differed by 0.01 e in the median, and by about 0.3 e at most, in perchlorates, where our DFT code's match a calculation with all the electrons."}, "notes": ["A Bader charge is not an oxidation state: in a salt it's usually smaller, and in an alloy it also counts how the atoms share the space.", "Our own script averages the atoms' charges, and gives any maximum of the density on a bond between two like atoms of a non-metal or metalloid to those atoms.", "The values leave out spin–orbit coupling.", "The remaining notes are on the crystal's structure and ground state.", "The gap in r²SCAN is typically 20 to 30% too narrow, by our tests."], "values": {"mean_charges_e": {"Sr": 1.56, "Ca": 1.54, "Re": 1.34, "N": -1.48}, "mean_basin_volumes_Å3": {"Sr": 19.4, "Ca": 11.7, "Re": 22.4, "N": 18.7}}, "structure": {"cell": {"a": 6.176, "c": 6.874}, "sites": [["Sr", "1a", 0, 0, 0], ["Sr", "2d", "1/3", "2/3", 0.2826], ["Ca", "1b", 0, 0, 0.5], ["Re", "2d", "1/3", "2/3", 0.7695], ["N", "6i", 0.1693, 0.8307, 0.7287]], "relaxed_in": "r²SCAN", "starting_structure": "a calculated one from the Alexandria database"}, "ground_state": {"method": "r²SCAN", "program": "our DFT code", "energy_above_hull_meV_per_atom": 0, "magnetic_order": "none"}, "run_times": {"this_property": ["Our DFT code, r²SCAN single point with Bader charges (12 atoms, 180 k-points): 16 s on 4 vCPUs (Intel Xeon)."]}}